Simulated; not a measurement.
{"material": "amorphous Sn₅₄Zn₃₇In₉ oxide", "family": "amorphous oxide semiconductors", "design": {"base": "Sn", "second": "Zn", "second_percent": 37, "third": "In", "third_percent": 9, "fourth": null, "fourth_percent": 0}, "nominal_atomic_percent": {"In": 3.48, "O": 61.32, "Sn": 20.89, "Zn": 14.31}, "method": "One cell of this glass, which learned potentials quenched from the melt and DFT then relaxed. One cell's values scatter about the glass's. Springs kept the hot anions from pairing. So fast a quench leaves more disorder than a real glass has, and the composition may really crystallise or unmix. VASP then calculated the cells in r²SCAN+rVV10 at one k-point, without spin. A cell counts as relaxed if no force is over 0.15 eV/Å. A learned potential proposes how the ions follow a strain or a field, and directions in which it slides are pinned. That can leave one cell's modulus a fifth too high. The moduli are Voigt's averages, an upper bound. Neighbours are counted within 1.32 times the cation's usual distance to its three nearest anions, and their means are over the cations. The mean bond length averages each kind of bond's median. The formation energy is from the elements' crystals and molecules, whose runs had their own cutoff and k-meshes, with no correction. The electrons' responses are plain r²SCAN's. The spectrum is of independent electrons on a finer mesh, with the empty bands raised by HSE06's shift. Tauc's line is fitted where α is 30,000 to 200,000 per cm, and no gap is given where it ends well below the cells' lowest transitions. The index is at 633 nm, from ε∞ in a finite field, with that spectrum's dispersion.", "check_against_measurements": {"summary": "Against measurements on dense films and bulk glasses of oxides and oxynitrides, this method's mean error, and its root-mean-square error in a change, were: density 1% low and 5% (45 cases); Young's modulus 18% low and 21% (29 cases); index 1% high and 3% (34 cases); dielectric constant κ 3% low and 37% (76 cases); Tauc gap 13% low and 23% (31 cases, and 1 with no value). Over amorphous materials of all sorts, they were 1% high and 2% for 50 bond lengths, and 1% high and 13% for 53 coordination numbers. No formation energy or thermal conductivity was compared.", "properties": {"density": {"bar": "met", "least_change_taken_as_resolved": "12%"}, "Young's modulus": {"bar": "missed, with an error in a change of 21% (23% among films), against a bar of 11% and 64% for predicting no change", "least_change_taken_as_resolved": "26%"}, "refractive index": {"bar": "missed, with an error in a change of 4.1% among films, against a bar of 3.5% and 19% for predicting no change", "least_change_taken_as_resolved": "7%"}, "dielectric constant κ": {"bar": "missed, with an error in a change of 37% (45% among films), against a bar of 15% and 90% for predicting no change", "least_change_taken_as_resolved": "57%"}, "mean bond length": {"bar": "missed, with an error in a change of 2.7% among films, against a bar of 2% and 22% for predicting no change", "least_change_taken_as_resolved": "4%"}, "mean coordination number": {"bar": "missed, with an error in a change of 13% (15% among films), against a bar of 10% and 69% for predicting no change", "least_change_taken_as_resolved": "17%"}}}, "atoms_in_the_cell": {"In": 4, "O": 63, "Sn": 21, "Zn": 15}, "density_g_per_cm3": 6.347, "youngs_modulus_gpa": 125.62, "mean_coordination": 5.275, "mean_bond_length_angstrom": 2.055, "formation_energy_ev_per_atom": -1.715, "bulk_modulus_gpa": 116.091, "shear_modulus_gpa": 47.596, "failures": [], "structure_from_the_learned_potential": {"cubic_cell_side_angstrom": 10.916, "positions_angstrom": {"In": [[3.932, 10.48, 5.203], [2.119, 10.48, 0.145], [6.063, 6.989, 3.698], [10.356, 2.845, 5.744]], "O": [[1.764, 5.069, 5.223], [2.711, 9.349, 3.913], [0.807, 4.7, 8.07], [4.137, 10.011, 10.664], [8.323, 1.509, 9.332], [4.255, 3.447, 2.172], [6.572, 3.134, 4.442], [1.563, 8.602, 9.587], [9.143, 2.704, 3.955], [8.655, 1.608, 6.62], [2.8, 0.935, 1.595], [2.586, 10.335, 6.872], [1.214, 7.334, 3.854], [6.475, 7.119, 10.588], [5.804, 1.062, 2.164], [4.633, 5.663, 7.211], [6.222, 10.681, 7.982], [3.309, 1.326, 4.368], [4.058, 7.215, 0.334], [8.695, 0.743, 1.106], [9.531, 7.278, 5.353], [2.166, 7.312, 6.773], [10.389, 10.256, 7.67], [4.856, 8.637, 5.632], [9.779, 8.564, 2.773], [9.845, 8.263, 0.145], [0.429, 0.062, 2.382], [9.841, 4.836, 5.76], [8.588, 4.718, 8.115], [4.009, 6.504, 3.791], [0.599, 1.925, 7.382], [0.03, 9.65, 5.063], [7.25, 8.583, 4.04], [7.13, 7.224, 7.841], [2.155, 3.631, 10.848], [4.167, 3.835, 4.854], [7.527, 3.416, 1.106], [3.187, 3.538, 7.934], [10.555, 3.203, 9.688], [5.533, 4.743, 9.985], [5.286, 1.961, 10.318], [8.513, 9.532, 9.315], [8.395, 10.911, 3.775], [6.977, 5.823, 5.411], [1.573, 3.427, 3.063], [0.11, 10.884, 10.325], [8.773, 5.749, 10.763], [0.419, 5.826, 10.896], [4.679, 8.343, 8.465], [7.089, 5.695, 2.421], [7.056, 9.647, 1.128], [9.84, 7.093, 8.431], [7.97, 9.551, 6.417], [0.5, 1.344, 4.833], [1.819, 8.583, 1.365], [5.162, 8.69, 2.59], [2.206, 5.692, 1.797], [2.888, 6.13, 9.211], [10.284, 5.375, 2.64], [5.845, 0.397, 4.664], [6.162, 3.092, 7.371], [10.569, 2.61, 1.36], [2.655, 1.331, 9.731]], "Sn": [[8.339, 0.008, 7.893], [6.938, 5.2, 0.474], [9.028, 9.153, 4.677], [9.877, 1.598, 10.694], [3.598, 2.33, 0.512], [0.762, 4.252, 1.408], [3.023, 4.755, 3.471], [0.801, 9.2, 3.156], [2.119, 6.958, 0.028], [0.801, 0.134, 6.384], [10.517, 9.069, 9.331], [2.543, 5.409, 7.248], [8.548, 6.233, 6.756], [4.873, 6.547, 9.345], [0.01, 5.958, 4.508], [5.697, 4.396, 5.975], [6.518, 10.214, 2.976], [10.172, 5.236, 9.302], [1.564, 2.851, 8.904], [6.134, 8.815, 7.108], [4.958, 2.16, 3.65]], "Zn": [[5.416, 8.757, 0.537], [7.96, 2.923, 8.028], [7.993, 3.934, 3.015], [4.908, 3.264, 8.819], [3.408, 8.032, 2.434], [9.814, 1.247, 2.831], [7.691, 1.516, 4.908], [8.116, 7.621, 9.705], [6.92, 1.633, 0.676], [2.875, 7.675, 5.063], [2.786, 8.674, 7.988], [8.967, 9.684, 1.14], [5.044, 0.141, 9.448], [9.792, 6.823, 1.42], [1.718, 1.426, 3.198]]}}, "structure_relaxed_by_dft": {"cubic_cell_side_angstrom": 10.894, "positions_angstrom": {"In": [[3.927, 10.46, 5.188], [2.102, 10.462, 0.166], [6.054, 6.982, 3.692], [10.351, 2.843, 5.734]], "O": [[1.752, 5.046, 5.223], [2.708, 9.331, 3.905], [0.802, 4.692, 8.06], [4.103, 9.973, 10.64], [8.277, 1.508, 9.329], [4.255, 3.462, 2.166], [6.569, 3.142, 4.42], [1.55, 8.579, 9.566], [9.144, 2.712, 3.955], [8.639, 1.613, 6.613], [2.819, 0.944, 1.595], [2.593, 10.313, 6.863], [1.217, 7.307, 3.847], [6.456, 7.098, 10.575], [5.792, 1.068, 2.153], [4.628, 5.653, 7.202], [6.187, 10.669, 7.962], [3.307, 1.333, 4.365], [4.046, 7.173, 0.352], [8.685, 0.74, 1.116], [9.514, 7.272, 5.347], [2.15, 7.296, 6.758], [10.358, 10.237, 7.642], [4.843, 8.604, 5.611], [9.76, 8.535, 2.767], [9.823, 8.245, 0.133], [0.442, 0.047, 2.341], [9.818, 4.829, 5.772], [8.549, 4.723, 8.114], [4.009, 6.485, 3.788], [0.607, 1.916, 7.363], [0.038, 9.627, 5.048], [7.239, 8.569, 4.034], [7.107, 7.214, 7.835], [2.142, 3.62, 10.828], [4.156, 3.828, 4.854], [7.527, 3.398, 1.092], [3.174, 3.519, 7.906], [10.518, 3.189, 9.657], [5.51, 4.717, 9.972], [5.281, 1.953, 10.288], [8.483, 9.52, 9.293], [8.387, 0.001, 3.767], [6.97, 5.828, 5.407], [1.566, 3.419, 3.062], [0.114, 10.87, 10.278], [8.757, 5.73, 10.747], [0.411, 5.81, 10.875], [4.668, 8.324, 8.454], [7.08, 5.687, 2.415], [7.047, 9.631, 1.119], [9.831, 7.084, 8.399], [7.95, 9.532, 6.407], [0.504, 1.335, 4.814], [1.805, 8.561, 1.356], [5.146, 8.685, 2.593], [2.202, 5.681, 1.795], [2.882, 6.112, 9.191], [10.248, 5.356, 2.642], [5.838, 0.395, 4.659], [6.153, 3.078, 7.338], [10.557, 2.601, 1.353], [2.661, 1.319, 9.706]], "Sn": [[8.301, 0.019, 7.876], [6.923, 5.181, 0.471], [9.011, 9.14, 4.671], [9.851, 1.59, 10.672], [3.609, 2.341, 0.51], [0.752, 4.249, 1.413], [3.014, 4.746, 3.469], [0.806, 9.171, 3.146], [2.107, 6.942, 0.021], [0.807, 0.129, 6.37], [10.489, 9.05, 9.295], [2.534, 5.392, 7.232], [8.534, 6.239, 6.756], [4.869, 6.524, 9.322], [0.001, 5.945, 4.507], [5.695, 4.396, 5.957], [6.504, 10.197, 2.965], [10.147, 5.225, 9.283], [1.559, 2.838, 8.89], [6.113, 8.8, 7.095], [4.956, 2.164, 3.643]], "Zn": [[5.397, 8.744, 0.535], [7.943, 2.927, 8.025], [8.002, 3.93, 2.993], [4.898, 3.245, 8.784], [3.405, 7.987, 2.412], [9.812, 1.249, 2.83], [7.685, 1.524, 4.892], [8.089, 7.618, 9.703], [6.91, 1.609, 0.645], [2.888, 7.661, 5.06], [2.775, 8.658, 7.981], [8.964, 9.665, 1.154], [4.974, 0.145, 9.407], [9.757, 6.812, 1.424], [1.719, 1.418, 3.189]]}}, "run_times": ["melt and quench on the learned potential PET-MAD-S 1.6 (with VASP's single points, to correct its pressure), 6 runs (101 to 103 atoms): 3,080 to 7,403 s each on 16 vCPUs (AMD EPYC, Intel Xeon).", "r²SCAN+rVV10 relaxation in VASP, 6 runs (101 to 103 atoms): 934 to 1,744 s each on 16 vCPUs (AMD EPYC, Intel Xeon).", "r²SCAN response to a field in VASP, 4 runs (101 to 103 atoms): 1,509 to 3,435 s each on 16 vCPUs (AMD EPYC, Intel Xeon).", "r²SCAN+rVV10 force constants in VASP, 4 runs (101 to 103 atoms): 1,296 to 3,458 s each on 16 vCPUs (AMD EPYC, Intel Xeon).", "r²SCAN+rVV10 elastic constants in VASP, 6 runs (101 to 103 atoms): 2,369 to 3,900 s each on 16 vCPUs (AMD EPYC, Intel Xeon).", "HSE06 levels in VASP, 4 runs (101 to 103 atoms): 239 to 494 s each on 16 vCPUs (AMD EPYC, Intel Xeon).", "r²SCAN optical spectrum in VASP, 4 runs (101 to 103 atoms): 1,505 to 2,727 s each on 16 vCPUs (AMD EPYC, Intel Xeon)."]}